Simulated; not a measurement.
{"formula": "RbGdTe4", "space_group": "P4/nbm", "property": "band gap", "method": {"name": "HSE06, without phonons or spin–orbit coupling, but for the values that name the coupling", "program": "dft"}, "notes": ["Whether the gap is direct is judged in the zone of the magnetic cell, which is twice as large as the crystal's primitive cell and folds its bands.", "That is with the moments along c, and is only an estimate, since a magnet's band edges may be other states in the two methods.", "The remaining notes are on the crystal's structure and ground state.", "r²SCAN+rVV10 can choose the wrong magnetic order, or give one to a crystal that really has none."], "structure": {"origin_choice": 2, "cell": {"a": 6.871, "c": 8.988}, "sites": [["Rb", "2a", 0.25, 0.25, 0], ["Gd", "2b", 0.25, 0.25, 0.5], ["Te", "8m", 0.1061, 0.8939, 0.2949]], "relaxed_in": "r²SCAN+rVV10", "starting_structure": "a measured one from the Crystallography Open Database"}, "values": {"band_gap_eV": 0.76, "gap_type": "indirect", "least_direct_gap_eV": 0.92, "band_gap_with_spin_orbit_eV": 0.71}, "ground_state": {"method": "r²SCAN+rVV10", "program": "dft", "energy_above_hull_meV_per_atom": 0, "band_gap_eV": 0.48, "band_gap_with_spin_orbit_eV": 0.43, "magnetic_order": "antiferromagnetic"}, "notes_on_the_results": {"notes": ["The gap with spin–orbit coupling is HSE06's, less the 0.05 eV that the coupling takes from the gap in r²SCAN+rVV10 on this structure."], "on_the_method": {"known_error": "In our tests on 27 semiconductors to which it gave under 1 eV, HSE06 missed the measured gap by 0.2 eV on average."}}, "run_times": {"this_property": ["HSE06 single point with band energies (24 atoms, 16 k-points, bands at 5 k-points, spin-polarised): 2.1 min on 32 vCPUs (AMD EPYC).", "PBEsol+U single point, 2 runs (24 atoms, 9 k-points, spin-polarised): 23 to 24 s each on 4 vCPUs (AMD EPYC).", "PBEsol+U search for the lowest filling of the orbitals (24 atoms, 9 k-points, spin-polarised, light settings): 1.8 min on 4 vCPUs (AMD EPYC).", "HSE06 single point with band energies (24 atoms, 16 k-points, bands at 5 k-points, spin-polarised): 21 min on 32 vCPUs (AMD EPYC).", "Together these used 13 vCPU-hours."]}}